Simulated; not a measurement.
{"formula": "Ni2Sc2O7", "space_group": "Fd-3m", "property": "surface energy and band edges", "of": {"face": "(1 1 1)", "terminations": ["half a plane of O, with O at 0.22 Å beneath it as cut", "half a plane of O, with 3 O at 1.36 Å and Ni3Sc at 1.83 Å beneath it as cut"]}, "method": {"name": "r²SCAN+U (U = 2.4 eV on Ni) on a slab", "program": "dft"}, "notes": ["The cut leaves half of one plane on each side, and a face that ends in a whole plane can have very different values.", "The cut breaks 18.1 Sc–O (2.05 to 2.29 Å) and 7.8 Ni–O (1.85 Å) bonds per nm², for the two new faces together.", "The slab's two sides differ, so its energy and stress are their means, and any pair of numbers is in the order of the terminations.", "With a U, the d or f electrons at a face may have several states, and no other was sought.", "The slab is bare and stoichiometric. A learned potential (PET-OMat) chose its cut.", "The remaining notes are on the crystal's structure and ground state.", "In a compound of low-spin Fe, Co or Ni without moments, the gap in r²SCAN+U can be too wide as well as too narrow."], "caution": "Some of these results are doubtful; see the notes after them.", "structure": {"origin_choice": 2, "cell": {"a": 9.452}, "sites": [["Ni", "16c", 0, 0, 0], ["Sc", "16d", 0.5, 0.5, 0.5], ["O", "8b", 0.375, 0.375, 0.375], ["O", "48f", 0.3351, 0.125, 0.125]], "relaxed_in": "r²SCAN+U (U = 2.4 eV on Ni)", "starting_structure": "a guess, made by putting other elements into another crystal's structure, and relaxing or resizing it with learned potentials", "slab": {"atoms": 132, "thickness_A": 16.4, "surface_cell": {"a": 6.68, "b": 11.58, "gamma": 90.0}}}, "values": {"mean_surface_energy_J_per_m2": null, "ionisation_energy_eV": null, "electron_affinity_eV": null}, "ground_state": {"method": "r²SCAN+U", "program": "dft", "energy_above_hull_meV_per_atom": 43, "magnetic_order": "none"}, "notes_on_the_results": {"notes": ["As cut, the slab has an electric field inside, from a polar cut or from charge that passes between its sides, and it wasn't relaxed. Another termination of this face needn't have one. Such a field tilts a slab's levels, and makes its energy depend on its thickness. So its figures are unreliable, and none is given as a value."], "on_the_method": {"known_error": "None applies, since it gives no value."}}, "run_times": {"this_property": ["The learned potential PET-OMat, first guess at the structure, which DFT may not use (22 atoms): 14 s on 4 vCPUs (AMD EPYC).", "The learned potential PET-OMat, screening and relaxations of candidate slabs, 5 runs: from 1.7 min (at most 128 atoms, 1 face) to 11 min (at most 200 atoms, 2 faces) on 16 vCPUs (AMD EPYC), summing to 24 min.", "r²SCAN+U single point, 6 runs: from 12 s (22 atoms, 45 k-points) to 50 s (66 atoms, 9 k-points, cell with vacuum) on 4 vCPUs (AMD EPYC), summing to 3.2 min.", "r²SCAN+U single point, 17 runs: from 17 s (66 atoms, 9 k-points, cell with vacuum) to 17 min (176 atoms, 36 k-points, cell with vacuum) on 16 vCPUs (AMD EPYC), summing to 62 min.", "r²SCAN+U relaxation in a fixed cell, 5 runs (cell with vacuum): from 54 s (66 atoms, 9 k-points, 9 steps) to 4.2 min (110 atoms, 36 k-points, 6 steps) on 16 vCPUs (AMD EPYC), summing to 9.8 min.", "r²SCAN+U single point with band energies, 2 runs (cell with vacuum): 2.9 min (132 atoms, 15 k-points, bands at 14 k-points) and 5.4 min (110 atoms, 81 k-points, bands at 16 k-points) on 16 vCPUs (AMD EPYC).", "r²SCAN+U single point with band energies, 2 runs (22 atoms, bands at 1 k-point): 6 s (3×3×3 k-mesh) and 9 s (4×4×4 k-mesh) on 4 vCPUs (AMD EPYC).", "HSE06 single point, 3 runs: from 19 s (22 atoms, 4×4×4 k-mesh) to 4.1 min (88 atoms, 6 k-points, cell with vacuum) on 16 vCPUs (AMD EPYC), summing to 7.0 min.", "Together these used 30 vCPU-hours.", "These runs were for 6 cuts of its faces together."]}}